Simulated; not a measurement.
{"formula": "C24H42Br2N2S2Si2", "space_group": "P-1", "property": "electric field gradients and quadrupole couplings", "method": {"name": "r²SCAN+rVV10", "program": "dft", "known_error": "In our tests on 74 crystals, 83 quadrupole couplings of various elements lay typically 10% from the measured ones, and within 25% four times in five, though small ones can be far off."}, "notes": ["The gradients are for atoms at rest. Vzz is the tensor's principal value of largest size. A coupling is the size of eQVzz/h, for the isotope's tabulated quadrupole moment Q (Stone, IAEA, INDC(NDS)-0833, 2021). A site's number counts its element's sites in the structure's order.", "Our tests had no ²H, and no ¹⁴N in a molecule. Where water or a CH₃, NH₃ or NH₄ group turns, a measured coupling is an average, and can be far smaller.", "The remaining notes are on the crystal's structure and ground state.", "In a crystal of molecules, the gap in r²SCAN+rVV10 was typically 35 to 45% narrower than by G₀W₀ in our tests."], "caution": "Some of these results are doubtful; see the notes after them.", "structure": {"cell": {"a": 7.45, "b": 7.767, "c": 13.93, "alpha": 95.3, "beta": 91.71, "gamma": 118.28}, "sites": [["N", "2i", 0.1447, 0.2327, 0.3521], ["H", "2i", 0.0375, 0.1244, 0.822], ["H", "2i", 0.0121, 0.1171, 0.0639], ["H", "2i", 0.0875, 0.771, 0.1076], ["H", "2i", 0.1258, 0.4081, 0.6125], ["H", "2i", 0.0864, 0.4585, 0.0523], ["H", "2i", 0.1344, 0.2072, 0.6586], ["H", "2i", 0.1589, 0.7675, 0.2815], ["H", "2i", 0.1782, 0.3651, 0.8829], ["H", "2i", 0.1994, 0.929, 0.8154], ["H", "2i", 0.2287, 0.1973, 0.1461], ["H", "2i", 0.2591, 0.2462, 0.0248], ["H", "2i", 0.3047, 0.4505, 0.7097], ["H", "2i", 0.2802, 0.7872, 0.9542], ["H", "2i", 0.2782, 0.8514, 0.6472], ["H", "2i", 0.4048, 0.691, 0.8779], ["H", "2i", 0.39, 0.7465, 0.146], ["H", "2i", 0.4288, 0.7566, 0.6974], ["H", "2i", 0.4644, 0.6136, 0.0616], ["H", "2i", 0.4737, 0.5858, 0.1857], ["H", "2i", 0.5072, 0.9471, 0.9047], ["H", "2i", 0.4978, 1.0065, 0.7254], ["Si", "2i", 0.0145, 0.4211, 0.2206], ["C", "2i", 0.0058, 0.6595, 0.2481], ["C", "2i", 0.0323, 0.2611, 0.8427], ["C", "2i", 0.148, 0.3527, 0.6788], ["C", "2i", 0.1611, 0.3995, 0.3276], ["C", "2i", 0.1665, 0.4332, 0.1124], ["C", "2i", 0.166, 0.2376, 0.0854], ["C", "2i", 0.2399, 0.8109, 0.7999], ["C", "2i", 0.2831, 0.2663, 0.4257], ["C", "2i", 0.3637, 0.8087, 0.8892], ["C", "2i", 0.3672, 0.8579, 0.7124], ["C", "2i", 0.385, 0.6044, 0.1274], ["C", "2i", 0.4181, 0.4605, 0.4622], ["S", "2i", 0.3528, 0.6056, 0.3969], ["Br", "2i", 0.2775, 0.044, 0.4718]], "relaxed_in": "r²SCAN+rVV10", "starting_structure": "a measured one from the Crystallography Open Database"}, "values": {"sites": {"N": {"Vzz_1e21_V_per_m2": -8.71, "asymmetry": 0.07, "isotope": "14N", "quadrupole_coupling_size_MHz": 4.31, "highest_NQR_line_MHz": 3.31}, "H1": {"Vzz_1e21_V_per_m2": 2.77, "asymmetry": 0.02, "isotope": "2H", "quadrupole_coupling_size_MHz": 0.192, "highest_NQR_line_MHz": 0.145}, "H2": {"Vzz_1e21_V_per_m2": 2.82, "asymmetry": 0.03, "isotope": "2H", "quadrupole_coupling_size_MHz": 0.195, "highest_NQR_line_MHz": 0.147}, "H3": {"Vzz_1e21_V_per_m2": 2.82, "asymmetry": 0.02, "isotope": "2H", "quadrupole_coupling_size_MHz": 0.195, "highest_NQR_line_MHz": 0.147}, "H4": {"Vzz_1e21_V_per_m2": 2.79, "asymmetry": 0.03, "isotope": "2H", "quadrupole_coupling_size_MHz": 0.193, "highest_NQR_line_MHz": 0.146}, "H5": {"Vzz_1e21_V_per_m2": 2.72, "asymmetry": 0.04, "isotope": "2H", "quadrupole_coupling_size_MHz": 0.188, "highest_NQR_line_MHz": 0.143}, "H6": {"Vzz_1e21_V_per_m2": 2.72, "asymmetry": 0.02, "isotope": "2H", "quadrupole_coupling_size_MHz": 0.188, "highest_NQR_line_MHz": 0.142}, "H7": {"Vzz_1e21_V_per_m2": 2.68, "asymmetry": 0.04, "isotope": "2H", "quadrupole_coupling_size_MHz": 0.185, "highest_NQR_line_MHz": 0.14}, "H8": {"Vzz_1e21_V_per_m2": 2.8, "asymmetry": 0.03, "isotope": "2H", "quadrupole_coupling_size_MHz": 0.194, "highest_NQR_line_MHz": 0.147}, "H9": {"Vzz_1e21_V_per_m2": 2.71, "asymmetry": 0.03, "isotope": "2H", "quadrupole_coupling_size_MHz": 0.187, "highest_NQR_line_MHz": 0.142}, "H10": {"Vzz_1e21_V_per_m2": 2.75, "asymmetry": 0.03, "isotope": "2H", "quadrupole_coupling_size_MHz": 0.19, "highest_NQR_line_MHz": 0.144}, "H11": {"Vzz_1e21_V_per_m2": 2.78, "asymmetry": 0.03, "isotope": "2H", "quadrupole_coupling_size_MHz": 0.192, "highest_NQR_line_MHz": 0.145}, "H12": {"Vzz_1e21_V_per_m2": 2.82, "asymmetry": 0.02, "isotope": "2H", "quadrupole_coupling_size_MHz": 0.195, "highest_NQR_line_MHz": 0.147}, "H13": {"Vzz_1e21_V_per_m2": 2.8, "asymmetry": 0.03, "isotope": "2H", "quadrupole_coupling_size_MHz": 0.194, "highest_NQR_line_MHz": 0.147}, "H14": {"Vzz_1e21_V_per_m2": 2.81, "asymmetry": 0.03, "isotope": "2H", "quadrupole_coupling_size_MHz": 0.194, "highest_NQR_line_MHz": 0.147}, "H15": {"Vzz_1e21_V_per_m2": 2.79, "asymmetry": 0.02, "isotope": "2H", "quadrupole_coupling_size_MHz": 0.193, "highest_NQR_line_MHz": 0.146}, "H16": {"Vzz_1e21_V_per_m2": 2.81, "asymmetry": 0.02, "isotope": "2H", "quadrupole_coupling_size_MHz": 0.194, "highest_NQR_line_MHz": 0.147}, "H17": {"Vzz_1e21_V_per_m2": 2.82, "asymmetry": 0.03, "isotope": "2H", "quadrupole_coupling_size_MHz": 0.195, "highest_NQR_line_MHz": 0.148}, "H18": {"Vzz_1e21_V_per_m2": 2.78, "asymmetry": 0.02, "isotope": "2H", "quadrupole_coupling_size_MHz": 0.192, "highest_NQR_line_MHz": 0.145}, "H19": {"Vzz_1e21_V_per_m2": 2.79, "asymmetry": 0.02, "isotope": "2H", "quadrupole_coupling_size_MHz": 0.193, "highest_NQR_line_MHz": 0.146}, "H20": {"Vzz_1e21_V_per_m2": 2.78, "asymmetry": 0.03, "isotope": "2H", "quadrupole_coupling_size_MHz": 0.192, "highest_NQR_line_MHz": 0.145}, "H21": {"Vzz_1e21_V_per_m2": 2.8, "asymmetry": 0.03, "isotope": "2H", "quadrupole_coupling_size_MHz": 0.193, "highest_NQR_line_MHz": 0.147}, "Si": {"Vzz_1e21_V_per_m2": 3.43, "asymmetry": 0.24}, "C1": {"Vzz_1e21_V_per_m2": -1.22, "asymmetry": 0.27}, "C2": {"Vzz_1e21_V_per_m2": 0.58, "asymmetry": 0.52}, "C3": {"Vzz_1e21_V_per_m2": 0.7, "asymmetry": 0.58}, "C4": {"Vzz_1e21_V_per_m2": -3.18, "asymmetry": 0.12}, "C5": {"Vzz_1e21_V_per_m2": -1.3, "asymmetry": 0.26}, "C6": {"Vzz_1e21_V_per_m2": 0.62, "asymmetry": 0.09}, "C7": {"Vzz_1e21_V_per_m2": -1.2, "asymmetry": 0.45}, "C8": {"Vzz_1e21_V_per_m2": 2.1, "asymmetry": 0.38}, "C9": {"Vzz_1e21_V_per_m2": 0.5, "asymmetry": 0.14}, "C10": {"Vzz_1e21_V_per_m2": 0.72, "asymmetry": 0.22}, "C11": {"Vzz_1e21_V_per_m2": 0.57, "asymmetry": 0.16}, "C12": {"Vzz_1e21_V_per_m2": 1.33, "asymmetry": 0.8}, "S": {"Vzz_1e21_V_per_m2": 16.5, "asymmetry": 0.34, "isotope": "33S", "quadrupole_coupling_size_MHz": 27.6, "highest_NQR_line_MHz": 14.1}, "Br": {"Vzz_1e21_V_per_m2": 76.5, "asymmetry": 0.11, "Vzz_axis": "towards a neighbouring C", "isotope": "79Br", "quadrupole_coupling_size_MHz": 571, "highest_NQR_line_MHz": 286}}}, "ground_state": {"method": "r²SCAN+rVV10", "program": "dft", "energy_above_hull_meV_per_atom": 180, "magnetic_order": "none"}, "notes_on_the_results": {"notes": ["By Löwdin's projections, Br's p orbital along the axis of Vzz holds 1.18 electrons, and the two across it 1.92 each on average. These counts move charge from anions to cations, so they compare only between sites with like neighbours, and to about 0.03 electron. In our tests such counts followed large changes of a gradient, but not always those of about 10%.", "Where the asymmetry is near 1, Vzz's sign and axis say little."]}, "run_times": {"this_property": ["r²SCAN+rVV10 single point with electric field gradients (74 atoms, 75 k-points): 30 s on 16 vCPUs (AMD EPYC).", "r²SCAN+rVV10 single point (74 atoms, 75 k-points): 63 s on 16 vCPUs (AMD EPYC).", "Together these used 25 vCPU-minutes."]}}